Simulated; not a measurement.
{"formula": "Y3Sc2Al3O12", "space_group": "Ia-3d", "property": "relaxed structure and ground state", "method": {"name": "rVV10", "program": "VASP 6.6.1", "in_general": "The crystal is relaxed with density functional theory in VASP, a plane-wave PAW code, using rVV10, a nonlocal van der Waals functional, with spin. DFT starts from a learned potential's guess (PET-MAD or PET-OMat) where that lies near the starting structure, and from the starting structure too where the guess goes far. A few collinear magnetic orders are tried wherever a moment survives, and the relaxation keeps the starting symmetry unless such an order lowers it. All this is at 0 K, for perfectly ordered crystals, without zero-point energy, spin–orbit coupling or a Hubbard U. VASP gives the energies, forces and stresses, and our own optimiser moves the atoms and the cell, with the stress corrected for the finite cutoff."}, "values": {"volume_Å3_per_atom": 12.06, "density_g_per_cm3": 4.33, "formation_energy_eV_per_atom": -3.626, "band_gap_eV": 4.21, "least_direct_gap_eV": 4.21, "magnetic_order": "none"}, "structure": {"cell": {"a": 12.451}, "sites": [["Y", "24c", 0.125, 0, 0.25], ["Sc", "16a", 0, 0, 0], ["Al", "24d", 0.375, 0, 0.25], ["O", "96h", 0.0314, 0.0569, 0.6566]], "relaxed_in": "rVV10", "starting_structure": "a calculated one from the Materials Project", "before_relaxation": {"space_group": "Ia-3d", "cell": {"a": 12.447}, "sites": [["Y", "24c", 0.125, 0, 0.25], ["Sc", "16a", 0, 0, 0], ["Al", "24d", 0.375, 0, 0.25], ["O", "96h", 0.0313, 0.0565, 0.6568]]}}, "notes_on_the_results": {"notes": ["Relaxed Y₃Sc₂Al₃O₁₂: space group Ia-3d, 80 atoms in the primitive cell, 12.06 Å³ per atom, 4.33 g/cm³", "Neighbours: Y has 8 O (4 at 2.38 and 4 at 2.47 Å). Sc has 6 O at 2.11 Å [ScO₆ octahedron, angles 86 to 94°]. Al has 4 O at 1.79 Å [AlO₄ tetrahedron, angles 99 to 115°]. O has 1 Al at 1.79 Å, 1 Sc at 2.11 Å (Al–O–Sc 126°) and 2 Y at 2.38 and 2.47 Å. The shortest Y–Al distance is 3.11 Å, Y–Sc 3.48 Å, Sc–Al 3.48 Å, Y–Y 3.81 Å and Al–Al 3.81 Å.", "Formation energy: −3.626 eV per atom, from hcp Y (space group P6_3/mmc), hcp Sc (space group P6_3/mmc), fcc Al (space group Fm-3m) and O₂ molecules.", "Magnetism: no moments survive from a start with parallel spins.", "Band gap (rVV10): 4.21 eV, direct, at Γ."]}, "run_times": {"this_calculation": ["The learned potential PET-MAD, first guess at the structure, which DFT may not use (80 atoms): 20 s on 4 vCPUs (AMD EPYC).", "VASP, rVV10 single point, 2 runs (80 atoms): 12 min (3×3×3 k-mesh) and 15 min (2×2×2 k-mesh, spin-polarised, light settings) on 32 vCPUs.", "The learned potential PET-OMat, finite-difference Hessian to precondition DFT's relaxation (80 atoms): 18 s on 4 vCPUs (AMD EPYC).", "VASP, rVV10 relaxation (80 atoms, 2×2×2 k-mesh, 3 steps): 21 min on 32 vCPUs (AMD EPYC).", "VASP, rVV10 single point with band energies (80 atoms, 3×3×3 k-mesh, bands at 10 k-points): 37 min on 32 vCPUs (AMD EPYC).", "Together these used 45 vCPU-hours."]}}